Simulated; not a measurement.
{"formula": "YAgBr4", "space_group": "C2/m", "property": "Bader charges", "method": {"name": "r²SCAN+rVV10, with Bader's analysis of the density", "program": "our DFT code", "known_error": "In our tests on over 100 crystals, our DFT code's and VASP's mean charges of an element differed by 0.01 e in the median, and by about 0.3 e at most, in perchlorates, where our DFT code's match a calculation with all the electrons."}, "notes": ["Sites are numbered by element in the order of the structure's list, and are given only where an element's atoms differ by 0.05 e or more.", "A Bader charge is not an oxidation state: in a salt it's usually smaller, and in an alloy it also counts how the atoms share the space.", "Our own script averages the atoms' charges, and gives any maximum of the density on a bond between two like atoms of a non-metal or metalloid to those atoms.", "The remaining notes are on the crystal's structure and ground state.", "r²SCAN+rVV10 puts Cu's and Ag's filled d levels too high, so such a compound's gap is typically 1 to 2 eV too narrow, and can close."], "values": {"mean_charges_e": {"Ag": 0.51, "Y": 2.09, "Br": -0.65}, "charges_of_unlike_sites_e": {"Br1": -0.68, "Br2": -0.62}, "mean_basin_volumes_Å3": {"Ag": 20.3, "Y": 14.7, "Br": 36.4}}, "structure": {"cell": {"a": 14.251, "b": 4.104, "c": 7.029, "beta": 118.2}, "sites": [["Ag", "2a", 0, 0, 0], ["Y", "2d", 0, 0.5, 0.5], ["Br", "4i", 0.1328, 0, 0.4846], ["Br", "4i", 0.3795, 0, 0.0559]], "relaxed_in": "r²SCAN+rVV10", "starting_structure": "a calculated one from the Alexandria database"}, "ground_state": {"method": "r²SCAN+rVV10", "program": "our DFT code", "energy_above_hull_meV_per_atom": 24, "magnetic_order": "none"}, "run_times": {"this_property": ["Our DFT code, r²SCAN+rVV10 single point with Bader charges (6 atoms, 225 k-points): 21 s on 4 vCPUs (Intel Xeon)."]}}